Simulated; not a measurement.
{"material": "amorphous TiO₂", "defect": "interstitial Br", "method": "These results are calculated by density functional theory, in the hybrid HSE06 unless a key names another functional. The film is modelled by 6 periodic cells, with no surface, which were chosen from 8 for a low energy and a wide gap. First the learned potential PET-MAD-S 1.6 quenched them from the melt at about 50 K/ps, with springs to keep hot anions from pairing. r²SCAN then aged each by keeping whichever of over 100 local disturbances lowered it, and r²SCAN+rVV10 relaxed it to zero stress. Plain r²SCAN then relaxed its atoms once more. Each site is a random hollow of a cell. The film only relaxes about the defect, and isn't melted or annealed with it, so an impurity that was there during growth may be bonded otherwise. The search can move the defect by a bond or more, and to another place at each charge. Our plane-wave PAW DFT code relaxed each charge at fixed volume and spin, first in r²SCAN (500 eV) from distorted starts and from the neighbouring charges' structures, and then in HSE06 (450 eV) from the best of those, at Γ. Spin–orbit coupling and zero-point motion are left out. Charged cells have Kumagai and Oba's correction, and vertical levels that of Gake et al., both in our own code, with the film's dielectric constants from perturbation theory in r²SCAN, at Γ in one to three of its cells.", "known_error": "In our tests, mostly on vacancies, H and main-group guests in oxides and nitrides, a site's thermodynamic level in HSE06 moved by 0.05 eV in VASP at the same structures (root mean square), by 0.2 in a cell four times as large, and by 0.2 with 60% more starts, which moved a mean of six sites by 0.1. Most hardly moved, and a few by 1 eV or more. Those starts moved HSE06's vertical levels by 0.4 eV, and formation energies in both HSE06 and r²SCAN by 0.2, apart from two sites in Si₃N₄. Where we compared them, HSE06's gaps of such cells lay from about 1.5 eV under measured ones (SiO₂ and AlN) to about 1 over (Nb₂O₅), so whether a level near an edge is in a real film's gap isn't settled.", "check_against_measurements": "In HSE06, eleven vertical levels in amorphous oxides were 0.9 eV from measured absorption, photoemission and detrapping energies (root mean square), which misses our bar of 0.6, though an absorption also has the attraction that these leave out. The error in a change was 1.2 eV, against 2.1 for predicting none. HSE06's thermodynamic levels in two silicate glasses failed against redox potentials in melts: under 80% of pairs were in order, and changes were worse than predicting none. A melt compensates each charge and these cells don't, and the errors follow the defect's charge, by about 1 eV for each unit.", "definitions": "A level is the Fermi level at which two relaxed charges are equal in energy, whatever barrier lies between them. A vertical level keeps the atoms of its first charge, and has no attraction between electron and hole. Each method's edges are its own highest filled and lowest empty levels of the same cell with nothing added. They can be tail states, and they and the film's own traps can lie on the miscoordinated atoms that a fast quench leaves. U is the level at which a charge gains an electron less that at which it loses one. It is given only at sites where every carrier is on or beside the defect, so its mean needn't be the difference of the mean levels. A carrier counts as spread if under about half of it lies in a sphere of 15 atoms' volume. So small a cell can't hold a shallow, hydrogen-like state. A state with no unpaired electron is spin-restricted. Each method has its own state of each charge, which is the lowest that it found, except that one with a spread carrier has to be 0.7 eV lower to count, and one with a carrier trapped elsewhere 0.5 eV. Charges that weren't tried can be lower, as the film itself can trap further carriers. A bond is any contact within 0.45 Å of the covalent radii's sum that no third atom bridges at over 80°. Formation energies have the Fermi level at the method's own valence edge, and exchange atoms with solid Br₂. They leave out what the glass itself gained, where undoing the defect shows a gain. An atom's spin or share is that in its Voronoi cell.", "charges_tried": ["+1", "0", "−1"], "site": "4 of 6", "place_angstrom": [8.38, 1.1, 2.75], "the_host_cells_atoms_by_number_of_bonds_in_r2scan": {"O": {"2": 16, "3": 46, "4": 10}, "Ti": {"4": 2, "5": 7, "6": 22, "7": 5}}, "structure_before_relaxing_made_from_the_r2scan_host": {"lattice_angstrom": [[10.589, 0.21, 0.247], [0.209, 10.843, 0.093], [0.248, 0.098, 10.787]], "positions_angstrom": {"O1": [4.36, 4.48, 0.69], "O2": [4.4, 3.55, 3.91], "O3": [6.6, 5.68, 9.8], "O4": [8.26, 1.69, 6.59], "O5": [0.23, 1.23, 9.55], "O6": [7.53, 3.65, 0.26], "O7": [5.27, 7.75, 9.95], "O8": [6.3, 8.4, 4.4], "O9": [2.71, 1.0, 9.96], "O10": [9.65, 1.86, 1.42], "O11": [5.15, 6.38, 3.42], "O12": [9.17, 4.1, 5.79], "O13": [9.73, 1.47, 4.36], "O14": [2.16, 7.64, 7.29], "O15": [6.7, 1.44, 4.33], "O16": [5.92, 8.26, 1.43], "O17": [1.65, 4.91, 0.65], "O18": [1.21, 3.0, 5.16], "O19": [9.97, 8.36, 7.82], "O20": [5.02, 11.01, 8.32], "O21": [1.53, 2.36, 2.55], "O22": [9.52, 4.67, 0.93], "O23": [6.15, 6.33, 6.13], "O24": [5.36, 10.74, 5.59], "O25": [3.48, 8.51, 4.7], "O26": [8.58, 3.46, 3.26], "O27": [1.55, 10.95, 1.4], "O28": [8.72, 2.81, 9.04], "O29": [8.7, 8.13, 2.75], "O30": [2.65, 4.91, 3.05], "O31": [4.94, 8.17, 7.07], "O32": [1.84, 6.01, 9.26], "O33": [10.25, 10.26, 3.14], "O34": [4.23, 5.68, 8.46], "O35": [10.91, 2.48, 7.53], "O36": [5.1, 2.55, 6.89], "O37": [10.17, 9.68, 0.49], "O38": [9.34, 7.13, 9.93], "O39": [0.26, 6.91, 0.8], "O40": [6.67, 3.71, 5.25], "O41": [6.74, 1.2, 0.63], "O42": [2.88, 9.31, 10.65], "O43": [2.73, 1.71, 7.47], "O44": [11.11, 8.79, 5.41], "O45": [5.82, 2.89, 9.52], "O46": [7.45, 5.16, 7.65], "O47": [3.3, 1.69, 4.91], "O48": [8.9, 10.67, 8.82], "O49": [8.42, 9.99, 5.31], "O50": [7.3, 6.3, 1.31], "O51": [4.2, 1.84, 1.37], "O52": [4.95, 10.31, 0.23], "O53": [2.67, 10.22, 6.71], "O54": [0.58, 3.67, 9.79], "O55": [10.02, 5.3, 8.28], "O56": [1.89, 4.13, 7.5], "O57": [6.98, 10.3, 2.7], "O58": [10.8, 6.26, 3.55], "O59": [3.26, 3.32, 9.47], "O60": [7.68, 5.84, 3.73], "O61": [0.97, 5.72, 5.89], "O62": [1.43, 8.18, 2.59], "O63": [10.82, 11.07, 6.74], "O64": [1.62, 10.93, 4.31], "O65": [6.15, 3.85, 2.23], "O66": [8.93, 6.74, 6.02], "O67": [0.88, 9.55, 8.85], "O68": [3.35, 6.85, 1.35], "O69": [7.35, 7.69, 8.48], "O70": [3.64, 5.91, 5.79], "O71": [7.95, 9.17, 10.67], "O72": [3.68, 9.83, 2.31], "Ti73": [6.67, 10.25, 0.93], "Ti74": [4.72, 7.19, 5.14], "Ti75": [4.5, 4.93, 2.55], "Ti76": [3.33, 4.97, 10.17], "Ti77": [9.33, 1.34, 7.91], "Ti78": [10.54, 7.0, 5.12], "Ti79": [0.19, 1.1, 2.45], "Ti80": [3.29, 0.39, 0.86], "Ti81": [7.06, 7.41, 10.6], "Ti82": [7.59, 5.26, 5.56], "Ti83": [10.26, 8.7, 2.05], "Ti84": [9.67, 3.01, 10.75], "Ti85": [5.87, 6.61, 8.03], "Ti86": [2.47, 3.14, 3.86], "Ti87": [4.48, 9.92, 6.96], "Ti88": [1.69, 1.22, 5.97], "Ti89": [2.62, 5.83, 7.33], "Ti90": [1.63, 6.22, 1.99], "Ti91": [8.24, 2.57, 4.84], "Ti92": [4.11, 8.37, 0.59], "Ti93": [1.15, 9.03, 7.07], "Ti94": [7.24, 4.03, 9.18], "Ti95": [2.43, 9.41, 3.56], "Ti96": [5.74, 2.72, 0.76], "Ti97": [8.95, 6.79, 8.0], "Ti98": [1.48, 10.5, 10.35], "Ti99": [6.82, 10.24, 4.49], "Ti100": [10.8, 4.31, 6.84], "Ti101": [9.6, 9.2, 9.55], "Ti102": [10.9, 5.87, 10.48], "Ti103": [1.59, 2.42, 8.87], "Ti104": [5.2, 2.29, 5.07], "Ti105": [4.44, 1.93, 8.4], "Ti106": [7.01, 7.44, 2.92], "Ti107": [10.11, 10.49, 5.02], "Ti108": [7.96, 4.62, 2.05], "Br109": [8.38, 1.1, 2.75]}}, "gap_in_hse06_ev": 4.23, "gap_in_r2scan_ev": 2.96, "levels": [{"charges": "+1/0", "above_valence_edge_in_hse06_ev": 3.15, "below_conduction_edge_in_hse06_ev": 1.08, "above_valence_edge_in_r2scan_ev": 2.18}, {"charges": "0/−1", "above_valence_edge_in_hse06_ev": 2.26, "below_conduction_edge_in_hse06_ev": 1.98, "above_valence_edge_in_r2scan_ev": 1.16}, {"charges": "+1/−1", "above_valence_edge_in_hse06_ev": 2.7, "below_conduction_edge_in_hse06_ev": 1.53, "above_valence_edge_in_r2scan_ev": 1.67}], "vertical_levels": [{"from_charge": "0", "to_charge": "+1", "above_valence_edge_in_hse06_ev": 0.91, "below_conduction_edge_in_hse06_ev": 3.32}, {"from_charge": "0", "to_charge": "−1", "above_valence_edge_in_hse06_ev": 3.7, "below_conduction_edge_in_hse06_ev": 0.53}], "u_by_charge_in_hse06_ev": {"0": -0.9}, "states_in_hse06": [{"charge": "+1", "unpaired_electrons": 0, "carriers": "on or beside the defect", "lowest_of_the_charges_tried_at_fermi_levels": "below 2.70 eV", "formation_energy_in_r2scan_ev": 0.44, "correction_included_in_hse06_ev": 0.25, "bonds_of_the_added_Br": "O at 1.80, Ti at 2.55 Å", "new_bonds_between_anions": ["O41–Br109 at 1.80 Å"], "unpaired_electrons_tried_in_either_method": [0, 2], "starts": {"HSE06": 2, "r²SCAN": 26}, "largest_force_ev_per_angstrom": 0.028, "relaxed_positions_of_atoms_that_moved_over_0.15_angstrom": {"O5": [0.36, 1.34, 9.53], "O7": [5.16, 7.7, 10.14], "O9": [2.83, 0.84, 10.21], "O10": [10.27, 2.25, 1.57], "O12": [9.22, 4.09, 5.62], "O15": [6.65, 1.45, 4.47], "O18": [1.27, 2.86, 4.97], "O19": [9.84, 8.51, 7.79], "O21": [2.14, 1.85, 2.49], "O24": [5.38, 10.51, 5.72], "O26": [8.41, 3.39, 3.17], "O27": [1.43, 10.77, 1.37], "O30": [2.61, 4.73, 3.03], "O38": [9.57, 7.08, 9.8], "O41": [6.57, 1.07, 0.43], "O42": [2.73, 9.04, 10.66], "O47": [3.45, 1.69, 5.04], "O48": [8.91, 10.8, 8.91], "O51": [4.37, 1.87, 1.38], "O52": [4.75, 10.23, 0.47], "O54": [0.47, 3.86, 9.64], "O55": [10.09, 5.37, 7.9], "O56": [1.94, 4.19, 7.35], "O57": [6.7, 10.39, 2.75], "O58": [10.68, 5.92, 3.48], "O61": [1.08, 5.78, 5.64], "O62": [1.2, 7.88, 2.98], "O65": [6.05, 4.02, 2.2], "O66": [9.06, 6.78, 5.9], "O68": [3.31, 6.79, 1.64], "O72": [3.39, 9.67, 2.38], "Ti73": [6.45, 10.04, 1.01], "Ti75": [4.41, 5.06, 2.55], "Ti78": [10.63, 7.02, 4.88], "Ti79": [0.42, 1.02, 2.57], "Ti80": [3.14, 0.5, 1.14], "Ti81": [6.89, 7.39, 10.6], "Ti84": [9.75, 3.16, 10.82], "Ti86": [2.67, 2.96, 3.84], "Ti90": [1.53, 6.05, 2.07], "Ti92": [3.92, 8.35, 0.78], "Ti95": [2.3, 9.25, 3.77], "Ti96": [5.56, 2.99, 0.73], "Ti100": [10.89, 4.4, 6.6], "Ti103": [1.49, 2.57, 8.74], "Ti104": [5.28, 2.47, 5.16], "Br109": [8.24, 1.11, 1.09]}}, {"charge": "0", "unpaired_electrons": 1, "carriers": "on or beside the defect", "formation_energy_in_r2scan_ev": 2.62, "bonds_of_the_added_Br": "O at 2.26, Ti at 2.65, Ti at 2.66 Å", "atoms_with_most_spin": [{"atom": "O41", "spin": 0.46, "from_the_added_atom_angstrom": 2.3, "bonds": "Ti at 1.88, Ti at 1.95, Br at 2.26 Å"}, {"atom": "Br109", "spin": 0.41}], "other_minima": [{"uncorrected_energy_over_this_in_hse06_ev": 0.17, "unpaired_electrons": 1}], "unpaired_electrons_tried_in_either_method": [1], "starts": {"HSE06": 2, "r²SCAN": 23}, "largest_force_ev_per_angstrom": 0.038, "relaxed_positions_of_atoms_that_moved_over_0.15_angstrom": {"O7": [5.13, 7.72, 10.16], "O9": [2.82, 0.85, 10.11], "O10": [10.46, 2.52, 1.58], "O12": [9.23, 4.08, 5.62], "O15": [6.65, 1.45, 4.49], "O18": [1.28, 2.86, 5.0], "O19": [9.82, 8.5, 7.77], "O21": [2.13, 1.78, 2.56], "O24": [5.38, 10.5, 5.75], "O26": [8.41, 3.39, 3.16], "O27": [1.36, 10.89, 1.25], "O30": [2.62, 4.69, 3.0], "O33": [10.52, 10.18, 3.22], "O37": [10.19, 9.52, 0.44], "O38": [9.57, 7.08, 9.79], "O41": [6.32, 1.14, 0.4], "O42": [2.73, 9.06, 10.64], "O45": [5.77, 3.03, 9.49], "O47": [3.47, 1.69, 5.05], "O52": [4.71, 10.25, 0.53], "O54": [0.45, 3.83, 9.64], "O55": [10.09, 5.36, 7.91], "O56": [1.94, 4.18, 7.36], "O57": [6.54, 10.42, 2.78], "O58": [10.67, 5.85, 3.49], "O61": [1.09, 5.75, 5.64], "O62": [1.16, 7.78, 3.03], "O64": [1.67, 10.92, 4.48], "O65": [6.04, 3.97, 2.19], "O66": [9.06, 6.77, 5.89], "O68": [3.27, 6.81, 1.65], "O72": [3.24, 9.68, 2.37], "Ti73": [6.48, 10.17, 1.0], "Ti78": [10.64, 6.98, 4.87], "Ti79": [0.38, 1.09, 2.49], "Ti80": [3.09, 0.53, 1.09], "Ti81": [6.86, 7.43, 10.62], "Ti84": [9.74, 3.12, 10.86], "Ti86": [2.68, 2.93, 3.86], "Ti87": [4.47, 9.84, 7.11], "Ti90": [1.52, 6.01, 2.08], "Ti92": [3.9, 8.37, 0.8], "Ti95": [2.22, 9.24, 3.8], "Ti96": [5.58, 2.92, 0.71], "Ti100": [10.89, 4.37, 6.62], "Ti103": [1.5, 2.54, 8.77], "Ti104": [5.29, 2.47, 5.18], "Br109": [8.41, 0.88, 1.21]}}, {"charge": "−1", "unpaired_electrons": 0, "lowest_of_the_charges_tried_at_fermi_levels": "above 2.70 eV", "formation_energy_in_r2scan_ev": 3.78, "correction_included_in_hse06_ev": -0.19, "bonds_of_the_added_Br": "Ti at 2.55, Ti at 2.68, Ti at 2.90 Å", "unpaired_electrons_tried_in_either_method": [0, 2], "starts": {"HSE06": 1, "r²SCAN": 15}, "largest_force_ev_per_angstrom": 0.021, "relaxed_positions_of_atoms_that_moved_over_0.15_angstrom": {"O1": [4.4, 4.14, 0.77], "O2": [4.45, 3.55, 4.11], "O4": [8.41, 1.72, 6.53], "O7": [5.24, 7.9, 9.79], "O9": [2.66, 0.99, 10.3], "O10": [10.37, 2.35, 1.56], "O13": [9.61, 1.29, 4.08], "O14": [2.05, 7.59, 7.4], "O16": [5.76, 8.16, 1.32], "O17": [1.62, 4.75, 0.68], "O18": [1.09, 2.86, 5.0], "O19": [9.89, 8.48, 7.9], "O20": [4.92, 10.76, 8.36], "O21": [2.16, 2.15, 2.57], "O27": [1.52, 10.79, 1.62], "O29": [8.46, 8.25, 2.56], "O32": [1.91, 5.87, 9.28], "O33": [10.71, 9.6, 3.37], "O36": [5.24, 2.23, 7.07], "O37": [10.16, 9.56, 0.57], "O39": [0.44, 6.88, 0.71], "O41": [5.48, 1.09, -0.48], "O42": [2.67, 9.08, 10.4], "O43": [2.75, 1.56, 7.7], "O44": [11.12, 8.75, 5.63], "O45": [5.85, 3.27, 9.33], "O46": [7.55, 5.29, 7.65], "O47": [3.3, 1.78, 5.17], "O49": [8.42, 9.99, 5.01], "O51": [4.63, 1.76, 1.74], "O52": [4.41, 10.09, 0.69], "O55": [10.14, 5.41, 8.15], "O56": [2.0, 4.18, 7.3], "O57": [6.48, 10.32, 2.57], "O58": [10.88, 6.91, 3.34], "O61": [0.91, 5.61, 5.58], "O62": [2.48, 8.06, 2.21], "O64": [1.5, 10.99, 4.42], "O67": [0.77, 9.72, 8.9], "O68": [3.4, 6.41, 0.69], "O71": [7.75, 9.24, 10.62], "O72": [3.65, 10.53, 3.01], "Ti73": [6.26, 10.25, 0.79], "Ti75": [4.65, 4.71, 2.65], "Ti79": [0.51, 1.24, 2.6], "Ti80": [3.25, 0.7, 1.39], "Ti83": [10.15, 8.44, 2.1], "Ti86": [2.57, 3.17, 4.01], "Ti90": [1.86, 6.24, 1.87], "Ti92": [3.86, 8.24, 0.37], "Ti94": [7.34, 4.16, 9.18], "Ti96": [5.69, 2.74, 0.57], "Ti99": [6.74, 10.25, 4.36], "Ti101": [9.53, 9.33, 9.63], "Ti103": [1.69, 2.33, 9.01], "Ti104": [5.27, 2.17, 5.29], "Ti105": [4.6, 1.71, 8.71], "Ti106": [6.84, 7.39, 2.84], "Br109": [7.97, 1.04, 1.12]}}]}